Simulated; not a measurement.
{"formula": "LaPd2In2", "space_group": "I4/mmm", "property": "electric field gradients and quadrupole couplings", "method": {"name": "r²SCAN", "program": "our DFT code", "known_error": "In our tests on 74 crystals, 83 quadrupole couplings of various elements lay typically 10% from the measured ones, and within 25% four times in five, though small ones can be far off."}, "notes": ["The gradients are for atoms at rest. Vzz is the tensor's principal value of largest size. A coupling is the size of eQVzz/h, for the isotope's tabulated quadrupole moment Q (Stone, IAEA, INDC(NDS)-0833, 2021).", "Spin–orbit coupling is left out, which can move the gradients at and beside In. In our tests it moved some heavy elements' by next to nothing, and Bi's in Bi₂Se₃ by over half.", "The gradient at Pd is what is left of large parts that cancel. In our repeats of gradients over 0.3 × 10²¹ V/m² that passed our other checks, our DFT code's and VASP's sizes differed by over a quarter at 3 of 36 sites of Pd and 12 of 55 of Pt."], "caution": "Some of these results are doubtful; see the notes after them.", "structure": {"cell": {"a": 4.388, "c": 11.821}, "sites": [["La", "2a", 0, 0, 0], ["Pd", "4e", 0, 0, 0.3877], ["In", "4d", 0, 0.5, 0.25]], "relaxed_in": "r²SCAN", "starting_structure": "a calculated one from the Alexandria database"}, "values": {"sites": {"La": {"Vzz_1e21_V_per_m2": 11.0, "asymmetry": 0.0, "isotope": "139La", "quadrupole_coupling_size_MHz": 54.9, "highest_NQR_line_MHz": 11.8}, "Pd": {"Vzz_1e21_V_per_m2": -3.77, "asymmetry": 0.0, "isotope": "105Pd", "quadrupole_coupling_size_MHz": 60.1, "highest_NQR_line_MHz": 18.0}, "In": {"Vzz_1e21_V_per_m2": -5.76, "asymmetry": 0.0, "Vzz_axis": "along c", "isotope": "115In", "quadrupole_coupling_size_MHz": 108, "highest_NQR_line_MHz": 17.9}}}, "ground_state": {"method": "r²SCAN", "program": "our DFT code", "energy_above_hull_meV_per_atom": 76, "magnetic_order": "none"}, "notes_on_the_results": {"notes": ["By Löwdin's projections, In's p orbital along the axis of Vzz holds 0.83 electrons, and the two across it 0.68 each on average. These counts move charge from anions to cations, so they compare only between sites with like neighbours, and to about 0.03 electron. In our tests an imbalance of under 0.2 electron followed the gradient poorly.", "At La and Pd, a coarser mesh of k-points may change the gradient by up to a quarter, or by 0.04 × 10²¹ V/m² where it is small.", "The remaining notes are on the crystal's structure and ground state.", "Another structure of this formula, one from Alexandria in space group P2_1/m, lies 47 meV per atom below the crystal."]}, "run_times": {"this_property": ["Our DFT code, r²SCAN single point with electric field gradients (5 atoms, 4,000 k-points): 15 s on 16 vCPUs (Intel Xeon).", "Our DFT code, r²SCAN single point with electric field gradients (5 atoms, 1,600 k-points): 32 s on 4 vCPUs (Intel Xeon).", "Our DFT code, r²SCAN single point (5 atoms, 864 k-points): 26 s on 4 vCPUs (Intel Xeon).", "Together these used 7.9 vCPU-minutes."]}}